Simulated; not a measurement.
{"material": "amorphous Mg₀.₆Ti₀.₄O₁.₄ on GaN", "family": "amorphous insulators on GaN and silicon carbide", "design": {"channel": "GaN", "host": "Mg", "guest": "Ti", "share": 0.4, "nitrogen": 0}, "what": "one periodic stack of amorphous Mg₀.₆Ti₀.₄O₁.₄ and GaN(0001), with two interfaces", "formula": "Ga120Mg30Ti20H18N120O79", "method": "Quenched from the melt with the learned potential PET-MAD, and partly relaxed in r²SCAN with the channel's inner planes held. The barriers use this stack's line-up, HSE06 edges for the channel, and dielectric-dependent PBE0 edges for the vibrating glass. The channel is two mirrored halves, whose backs are capped with hydrogen and face each other across a gap.", "check_against_measurements": {"summary": "Barriers for holes were compared with 18 photoemission values from three groups, mostly of simple oxides on GaN. A change of insulator within one group's values was 0.63 eV off, against 1.03 eV for predicting no change, but among the metal oxides alone it was hardly better than predicting no change. Barriers for electrons failed the same check (1.6 eV off, no better than no change), and oxynitrides, the interface's own dipole and the other properties are unchecked.", "properties": {"barrier for holes": {"bar": "missed, with an error in a change of 0.63 eV, where 0.5 was allowed and predicting no change gives 1.03", "least_change_taken_as_resolved": "0.65 eV"}}, "failed": {"barrier for electrons": "an error in a change of 1.63 eV, against a bar of 0.50 and 1.60 for predicting no change"}}, "known_limit": "Against 12 measured cases on GaN and SiC, ten of this method's conduction edges were within about 0.8 eV, as often high as low. MgO's was about 3 eV too low, and that of an oxide of Al and Ti 1.5 eV too high. So a change in the barrier for electrons between insulators was no better than predicting none.", "caveats": ["By our own rule, a cell is partly crystallised if its cations' strongest Bragg peak is over half a perfect crystal's. Glassy ones have 0.15 to 0.4 of it, and some lie between.", "The hybrid's gaps of these glasses can miss those of real films by about 2 eV either way. Silica's is 9.9 eV against a measured 8.9 (Afanas'ev and Stesmans, 2000), and MgO's barriers on GaN are 2.3 eV for holes and 0.1 for electrons, against a measured 1.2 and 2.8 (Supardan and colleagues, 2019)."], "why_null": "On GaN, this method put the conduction edge about 3 eV too low for MgO, and 1.5 eV too high for an oxide of Al and Ti, so it gives no barrier for electrons for insulators like those.", "against_photoemission": "This very pair wasn't compared. In the check's MgO on GaN, the insulator's conduction edge over the channel's valence edge is 2.91 eV below one group's measured value, and the barrier for holes is 1.12 eV above one group's measured value. This design may miss by another amount.", "quench_ps": 13.8, "partly_crystallised": false, "strongest_bragg_peak_of_the_cations": 0.263, "barriers_ev": {"electrons": null, "holes": 1.611}, "r2scan_gap_at_one_k_point_ev": 2.165, "largest_force_left_ev_angstrom": 0.07, "structure_from_learned_potential": {"lattice_angstrom": [[9.567, 5.524, 0.0], [-9.567, 5.524, 0.0], [0.0, 0.0, 46.532]], "sites_fractional": [["Ga", 0.0028, 0.5024, 0.6038], ["Ga", 0.1669, 0.836, 0.6033], ["Ga", 0.0021, 0.003, 0.6031], ["Ga", 0.166, 0.3328, 0.6038], ["Ga", 0.334, 0.6671, 0.6022], ["Ga", 0.3353, 0.1676, 0.602], ["Ga", 0.504, 0.5014, 0.603], ["Ga", 0.6668, 0.8354, 0.6029], ["Ga", 0.5005, 0.0027, 0.6019], ["Ga", 0.6682, 0.3353, 0.6021], ["Ga", 0.8328, 0.6698, 0.6034], ["Ga", 0.8358, 0.1691, 0.6034], ["N", 0.1672, 0.6688, 0.5891], ["N", 0.3332, 0.0003, 0.5884], ["N", 0.1691, 0.1687, 0.5893], ["N", 0.3349, 0.4988, 0.5898], ["N", 0.5005, 0.8356, 0.5889], ["N", 0.5015, 0.3346, 0.5889], ["N", 0.6676, 0.6692, 0.5887], ["N", 0.8347, 0.0021, 0.5893], ["N", 0.6687, 0.1689, 0.5891], ["N", 0.835, 0.5029, 0.5898], ["N", 0.0, 0.835, 0.5893], ["N", 0.0009, 0.3358, 0.5891], ["Ga", 0.1665, 0.6669, 0.5474], ["Ga", 0.333, 0.9996, 0.5469], ["Ga", 0.1668, 0.167, 0.5473], ["Ga", 0.3334, 0.4994, 0.5476], ["Ga", 0.5002, 0.8335, 0.5471], ["Ga", 0.5002, 0.3337, 0.547], ["Ga", 0.667, 0.6671, 0.5472], ["Ga", 0.8336, 0.0003, 0.5474], ["Ga", 0.6673, 0.1669, 0.5472], ["Ga", 0.8341, 0.5008, 0.5476], ["Ga", 0.0, 0.8335, 0.5475], ["Ga", 0.0001, 0.3338, 0.5475], ["N", 0.0, 0.5, 0.5334], ["N", 0.1667, 0.8333, 0.5334], ["N", 0.0, 0.0, 0.5334], ["N", 0.1667, 0.3333, 0.5334], ["N", 0.3333, 0.6667, 0.5334], ["N", 0.3333, 0.1667, 0.5334], ["N", 0.5, 0.5, 0.5334], ["N", 0.6667, 0.8333, 0.5334], ["N", 0.5, 0.0, 0.5334], ["N", 0.6667, 0.3333, 0.5334], ["N", 0.8333, 0.6667, 0.5334], ["N", 0.8333, 0.1667, 0.5334], ["Ga", 0.0, 0.5, 0.4913], ["Ga", 0.1667, 0.8333, 0.4913], ["Ga", 0.0, 0.0, 0.4913], ["Ga", 0.1667, 0.3333, 0.4913], ["Ga", 0.3333, 0.6667, 0.4913], ["Ga", 0.3333, 0.1667, 0.4913], ["Ga", 0.5, 0.5, 0.4913], ["Ga", 0.6667, 0.8333, 0.4913], ["Ga", 0.5, 0.0, 0.4913], ["Ga", 0.6667, 0.3333, 0.4913], ["Ga", 0.8333, 0.6667, 0.4913], ["Ga", 0.8333, 0.1667, 0.4913], ["N", 0.1667, 0.6667, 0.4776], ["N", 0.3333, 1.0, 0.4776], ["N", 0.1667, 0.1667, 0.4776], ["N", 0.3333, 0.5, 0.4776], ["N", 0.5, 0.8333, 0.4776], ["N", 0.5, 0.3333, 0.4776], ["N", 0.6667, 0.6667, 0.4776], ["N", 0.8333, 1.0, 0.4776], ["N", 0.6667, 0.1667, 0.4776], ["N", 0.8333, 0.5, 0.4776], ["N", 0.0, 0.8333, 0.4776], ["N", 1.0, 0.3333, 0.4776], ["Ga", 0.1667, 0.6667, 0.4355], ["Ga", 0.3333, 1.0, 0.4355], ["Ga", 0.1667, 0.1667, 0.4355], ["Ga", 0.3333, 0.5, 0.4355], ["Ga", 0.5, 0.8333, 0.4355], ["Ga", 0.5, 0.3333, 0.4355], ["Ga", 0.6667, 0.6667, 0.4355], ["Ga", 0.8333, 1.0, 0.4355], ["Ga", 0.6667, 0.1667, 0.4355], ["Ga", 0.8333, 0.5, 0.4355], ["Ga", 0.0, 0.8333, 0.4355], ["Ga", 1.0, 0.3333, 0.4355], ["N", 0.0, 0.5, 0.4218], ["N", 0.1667, 0.8333, 0.4218], ["N", 0.0, 0.0, 0.4218], ["N", 0.1667, 0.3333, 0.4218], ["N", 0.3333, 0.6667, 0.4218], ["N", 0.3333, 0.1667, 0.4218], ["N", 0.5, 0.5, 0.4218], ["N", 0.6667, 0.8333, 0.4218], ["N", 0.5, 0.0, 0.4218], ["N", 0.6667, 0.3333, 0.4218], ["N", 0.8333, 0.6667, 0.4218], ["N", 0.8333, 0.1667, 0.4218], ["Ga", 0.0, 0.5, 0.3797], ["Ga", 0.1667, 0.8333, 0.3797], ["Ga", 0.0, 0.0, 0.3797], ["Ga", 0.1667, 0.3333, 0.3797], ["Ga", 0.3333, 0.6667, 0.3797], ["Ga", 0.3333, 0.1667, 0.3797], ["Ga", 0.5, 0.5, 0.3797], ["Ga", 0.6667, 0.8333, 0.3797], ["Ga", 0.5, 0.0, 0.3797], ["Ga", 0.6667, 0.3333, 0.3797], ["Ga", 0.8333, 0.6667, 0.3797], ["Ga", 0.8333, 0.1667, 0.3797], ["N", 0.1667, 0.6667, 0.366], ["N", 0.3333, 1.0, 0.366], ["N", 0.1667, 0.1667, 0.366], ["N", 0.3333, 0.5, 0.366], ["N", 0.5, 0.8333, 0.366], ["N", 0.5, 0.3333, 0.366], ["N", 0.6667, 0.6667, 0.366], ["N", 0.8333, 1.0, 0.366], ["N", 0.6667, 0.1667, 0.366], ["N", 0.8333, 0.5, 0.366], ["N", 0.0, 0.8333, 0.366], ["N", 1.0, 0.3333, 0.366], ["H", 0.3333, 1.0, 0.344], ["H", 0.1667, 0.1667, 0.344], ["H", 0.3333, 0.5, 0.344], ["H", 0.5, 0.8333, 0.344], ["H", 0.6667, 0.6667, 0.344], ["H", 0.6667, 0.1667, 0.344], ["H", 0.8333, 0.5, 0.344], ["H", 0.0, 0.8333, 0.344], ["H", 1.0, 0.3333, 0.344], ["Ga", 0.999, 0.4982, 0.0006], ["Ga", 0.1665, 0.8354, 0.0028], ["Ga", 0.0021, 0.0027, 0.0015], ["Ga", 0.1644, 0.3336, 0.001], ["Ga", 0.3335, 0.6699, 0.0009], ["Ga", 0.334, 0.1707, 0.9988], ["Ga", 0.501, 0.5092, 0.996], ["Ga", 0.6684, 0.8348, 0.998], ["Ga", 0.4979, 0.0015, 0.9994], ["Ga", 0.665, 0.3339, 0.9992], ["Ga", 0.836, 0.6703, 0.0002], ["Ga", 0.833, 0.1667, 0.9994], ["N", 0.1646, 0.6662, 0.0141], ["N", 0.3346, 0.0055, 0.0143], ["N", 0.1688, 0.1693, 0.0143], ["N", 0.3347, 0.5031, 0.0131], ["N", 0.5025, 0.8354, 0.0129], ["N", 0.4989, 0.3402, 0.0114], ["N", 0.6657, 0.6678, 0.0127], ["N", 0.8324, 0.9995, 0.0132], ["N", 0.6656, 0.1674, 0.0136], ["N", 0.8336, 0.5005, 0.0134], ["N", 0.9999, 0.8351, 0.0152], ["N", 0.9978, 0.3333, 0.0144], ["Ga", 0.1662, 0.6661, 0.0562], ["Ga", 0.3344, 0.0017, 0.0559], ["Ga", 0.1675, 0.1669, 0.0559], ["Ga", 0.3345, 0.5004, 0.0553], ["Ga", 0.5012, 0.8342, 0.0553], ["Ga", 0.4998, 0.3348, 0.0546], ["Ga", 0.6658, 0.6664, 0.055], ["Ga", 0.8327, 0.9997, 0.0554], ["Ga", 0.6667, 0.1669, 0.0553], ["Ga", 0.8333, 0.4999, 0.0555], ["Ga", 0.9995, 0.8333, 0.0565], ["Ga", 0.9994, 0.333, 0.056], ["N", 0.0, 0.5, 0.0696], ["N", 0.1667, 0.8333, 0.0696], ["N", 0.0, 0.0, 0.0696], ["N", 0.1667, 0.3333, 0.0696], ["N", 0.3333, 0.6667, 0.0696], ["N", 0.3333, 0.1667, 0.0696], ["N", 0.5, 0.5, 0.0696], ["N", 0.6667, 0.8333, 0.0696], ["N", 0.5, 0.0, 0.0696], ["N", 0.6667, 0.3333, 0.0696], ["N", 0.8333, 0.6667, 0.0696], ["N", 0.8333, 0.1667, 0.0696], ["Ga", 0.0, 0.5, 0.1116], ["Ga", 0.1667, 0.8333, 0.1116], ["Ga", 0.0, 0.0, 0.1116], ["Ga", 0.1667, 0.3333, 0.1116], ["Ga", 0.3333, 0.6667, 0.1116], ["Ga", 0.3333, 0.1667, 0.1116], ["Ga", 0.5, 0.5, 0.1116], ["Ga", 0.6667, 0.8333, 0.1116], ["Ga", 0.5, 0.0, 0.1116], ["Ga", 0.6667, 0.3333, 0.1116], ["Ga", 0.8333, 0.6667, 0.1116], ["Ga", 0.8333, 0.1667, 0.1116], ["N", 0.1667, 0.6667, 0.1254], ["N", 0.3333, 1.0, 0.1254], ["N", 0.1667, 0.1667, 0.1254], ["N", 0.3333, 0.5, 0.1254], ["N", 0.5, 0.8333, 0.1254], ["N", 0.5, 0.3333, 0.1254], ["N", 0.6667, 0.6667, 0.1254], ["N", 0.8333, 1.0, 0.1254], ["N", 0.6667, 0.1667, 0.1254], ["N", 0.8333, 0.5, 0.1254], ["N", 0.0, 0.8333, 0.1254], ["N", 1.0, 0.3333, 0.1254], ["Ga", 0.1667, 0.6667, 0.1674], ["Ga", 0.3333, 1.0, 0.1674], ["Ga", 0.1667, 0.1667, 0.1674], ["Ga", 0.3333, 0.5, 0.1674], ["Ga", 0.5, 0.8333, 0.1674], ["Ga", 0.5, 0.3333, 0.1674], ["Ga", 0.6667, 0.6667, 0.1674], ["Ga", 0.8333, 1.0, 0.1674], ["Ga", 0.6667, 0.1667, 0.1674], ["Ga", 0.8333, 0.5, 0.1674], ["Ga", 0.0, 0.8333, 0.1674], ["Ga", 1.0, 0.3333, 0.1674], ["N", 0.0, 0.5, 0.1812], ["N", 0.1667, 0.8333, 0.1812], ["N", 0.0, 0.0, 0.1812], ["N", 0.1667, 0.3333, 0.1812], ["N", 0.3333, 0.6667, 0.1812], ["N", 0.3333, 0.1667, 0.1812], ["N", 0.5, 0.5, 0.1812], ["N", 0.6667, 0.8333, 0.1812], ["N", 0.5, 0.0, 0.1812], ["N", 0.6667, 0.3333, 0.1812], ["N", 0.8333, 0.6667, 0.1812], ["N", 0.8333, 0.1667, 0.1812], ["Ga", 0.0, 0.5, 0.2233], ["Ga", 0.1667, 0.8333, 0.2233], ["Ga", 0.0, 0.0, 0.2233], ["Ga", 0.1667, 0.3333, 0.2233], ["Ga", 0.3333, 0.6667, 0.2233], ["Ga", 0.3333, 0.1667, 0.2233], ["Ga", 0.5, 0.5, 0.2233], ["Ga", 0.6667, 0.8333, 0.2233], ["Ga", 0.5, 0.0, 0.2233], ["Ga", 0.6667, 0.3333, 0.2233], ["Ga", 0.8333, 0.6667, 0.2233], ["Ga", 0.8333, 0.1667, 0.2233], ["N", 0.1667, 0.6667, 0.237], ["N", 0.3333, 1.0, 0.237], ["N", 0.1667, 0.1667, 0.237], ["N", 0.3333, 0.5, 0.237], ["N", 0.5, 0.8333, 0.237], ["N", 0.5, 0.3333, 0.237], ["N", 0.6667, 0.6667, 0.237], ["N", 0.8333, 1.0, 0.237], ["N", 0.6667, 0.1667, 0.237], ["N", 0.8333, 0.5, 0.237], ["N", 0.0, 0.8333, 0.237], ["N", 1.0, 0.3333, 0.237], ["H", 0.3333, 1.0, 0.2589], ["H", 0.1667, 0.1667, 0.2589], ["H", 0.3333, 0.5, 0.2589], ["H", 0.5, 0.8333, 0.2589], ["H", 0.6667, 0.6667, 0.2589], ["H", 0.6667, 0.1667, 0.2589], ["H", 0.8333, 0.5, 0.2589], ["H", 0.0, 0.8333, 0.2589], ["H", 1.0, 0.3333, 0.2589], ["Mg", 0.6869, 0.3786, 0.7646], ["O", 0.1175, 0.4119, 0.7396], ["Ti", 0.0702, 0.5053, 0.7618], ["O", 0.6976, 0.0748, 0.7363], ["Ti", 0.6574, 0.6695, 0.7292], ["O", 0.352, 0.6807, 0.8315], ["O", 0.3538, 0.0453, 0.6931], ["O", 0.0701, 0.6879, 0.741], ["O", 0.2316, 0.3921, 0.8566], ["O", 0.0411, 0.8925, 0.9146], ["O", 0.4975, 0.01, 0.9603], ["O", 0.3476, 0.3337, 0.7406], ["Mg", 0.8268, 0.5066, 0.9462], ["O", 0.2555, 0.8621, 0.8603], ["O", 0.0514, 0.8678, 0.6961], ["Mg", 0.0218, 0.2075, 0.7865], ["Ti", 0.3828, 0.7189, 0.7137], ["Mg", 0.992, 0.2914, 0.9391], ["O", 0.8337, 0.6755, 0.6435], ["Mg", 0.4436, 0.1907, 0.9217], ["O", 0.0067, 0.5082, 0.6437], ["O", 0.9716, 0.7388, 0.8691], ["O", 0.4992, 0.5805, 0.8818], ["O", 0.3845, 0.8786, 0.734], ["O", 0.5046, 0.6948, 0.7397], ["Mg", 0.6671, 0.1612, 0.9467], ["O", 0.5033, 0.8374, 0.688], ["Mg", 0.2239, 0.3599, 0.7137], ["O", 0.6599, 0.6514, 0.6892], ["O", 0.2996, 0.9868, 0.9138], ["O", 0.6626, 0.8341, 0.6424], ["O", 0.7634, 0.3256, 0.8511], ["Mg", 0.8567, 0.3184, 0.8134], ["Mg", 0.9995, 0.6723, 0.6617], ["O", 0.4835, 0.5331, 0.9547], ["O", 0.8034, 0.834, 0.7372], ["Mg", 0.4916, 0.7516, 0.8678], ["O", 0.9843, 0.3107, 0.689], ["O", 0.8314, 0.1656, 0.9602], ["O", 0.7301, 0.5529, 0.8479], ["Mg", 0.9, 0.2463, 0.7289], ["O", 0.5354, 0.5147, 0.6424], ["O", 0.2125, 0.956, 0.7508], ["O", 0.1688, 0.8413, 0.6431], ["Mg", 0.8665, 0.8349, 0.9408], ["O", 0.7015, 0.5414, 0.7425], ["O", 0.3489, 0.1556, 0.6417], ["Mg", 0.3794, 0.8645, 0.9344], ["O", 0.9532, 0.1176, 0.7498], ["O", 0.1719, 0.7043, 0.9127], ["O", 0.141, 0.3226, 0.643], ["Mg", 0.1058, 0.4415, 0.8769], ["O", 0.3519, 0.9119, 0.7987], ["Mg", 0.7597, 0.9656, 0.7583], ["O", 0.1838, 0.8557, 0.9634], ["O", 0.1948, 0.4624, 0.9153], ["Mg", 0.8406, 0.3414, 0.665], ["O", 0.3348, 0.6652, 0.6416], ["Ti", 0.7714, 0.3239, 0.8896], ["Ti", 0.212, 0.8148, 0.774], ["Mg", 0.2419, 0.4639, 0.8174], ["O", 0.8506, 0.1367, 0.8108], ["O", 0.8738, 0.4045, 0.7476], ["Ti", 0.185, 0.8507, 0.7161], ["O", 0.5105, 0.3137, 0.7912], ["Ti", 0.6621, 0.0202, 0.8179], ["Ti", 0.5694, 0.6954, 0.9291], ["O", 0.8485, 0.674, 0.9614], ["Mg", 0.447, 0.7164, 0.7832], ["O", 0.8541, 0.0096, 0.6858], ["O", 0.5263, 0.3342, 0.687], ["O", 0.0859, 0.7262, 0.8041], ["O", 0.671, 0.3331, 0.9598], ["Mg", 0.4992, 0.6617, 0.662], ["O", 0.1553, 0.3383, 0.9623], ["Mg", 0.8294, 0.8437, 0.6616], ["Ti", 0.2206, 0.7326, 0.8331], ["Ti", 0.1725, 0.5781, 0.9385], ["O", 0.6172, 0.9316, 0.8504], ["O", 0.8344, 0.1697, 0.6432], ["O", 0.7984, 0.4981, 0.9035], ["Ti", 0.6271, 0.3514, 0.8271], ["O", 0.0078, 0.0098, 0.6429], ["Ti", 0.4982, 0.1722, 0.6634], ["Mg", 0.6759, 0.0019, 0.6648], ["O", 0.4817, 0.3329, 0.8485], ["Mg", 0.878, 0.5626, 0.7257], ["O", 0.252, 0.6625, 0.7703], ["O", 0.0185, 0.9953, 0.9621], ["Mg", 0.3106, 0.3667, 0.9392], ["O", 0.2156, 0.7264, 0.6928], ["O", 0.4161, 0.5306, 0.7924], ["O", 0.526, 0.1829, 0.7441], ["Mg", 0.1734, 0.019, 0.6644], ["O", 0.6172, 0.1703, 0.8107], ["O", 0.3206, 0.6856, 0.9609], ["Ti", 0.1484, 0.8351, 0.8926], ["O", 0.0502, 0.408, 0.7962], ["O", 0.8309, 0.5141, 0.6853], ["Mg", 0.4556, 0.1073, 0.7846], ["Mg", 0.3374, 0.8341, 0.6589], ["O", 0.6616, 0.3327, 0.6429], ["O", 0.9257, 0.3187, 0.8998], ["Mg", 0.1704, 0.502, 0.6626], ["Ti", 0.002, 0.1745, 0.6679], ["O", 0.0791, 0.5684, 0.8486], ["Ti", 0.7928, 0.6379, 0.8818], ["O", 0.6792, 0.8177, 0.9575], ["O", 0.1373, 0.1667, 0.6934], ["O", 0.6176, 0.197, 0.9077], ["Ti", 0.6608, 0.4958, 0.6681], ["O", 0.484, 0.7803, 0.912], ["O", 0.4997, 0.0119, 0.6422], ["O", 0.3174, 0.1717, 0.9575], ["O", 0.0003, 0.4902, 0.9582], ["O", 0.6191, 0.8935, 0.7889], ["Mg", 0.9225, 0.6086, 0.8303], ["Mg", 0.977, 0.0032, 0.7188], ["Ti", 0.1693, 0.9878, 0.9448], ["Ti", 0.5444, 0.0549, 0.7213], ["O", 0.79, 0.4538, 0.8028], ["O", 0.6371, 0.15, 0.6869], ["O", 0.7346, 0.7294, 0.9084], ["Ti", 0.3739, 0.3624, 0.7796], ["Mg", 0.3949, 0.2148, 0.7188], ["O", 0.365, 0.3026, 0.905], ["Ti", 0.3898, 0.4006, 0.872], ["O", 0.3224, 0.5477, 0.6937], ["O", 0.2117, 0.2696, 0.7976]]}, "structure_after_r2scan": {"lattice_angstrom": [[9.567, 5.524, 0.0], [-9.567, 5.524, 0.0], [0.0, 0.0, 46.532]], "sites_fractional": [["Ga", 0.0028, 0.5003, 0.6036], ["Ga", 0.1666, 0.8332, 0.6034], ["Ga", 0.0014, 0.9998, 0.6035], ["Ga", 0.1646, 0.3292, 0.6038], ["Ga", 0.3337, 0.6649, 0.6019], ["Ga", 0.3353, 0.1642, 0.603], ["Ga", 0.5041, 0.4988, 0.6033], ["Ga", 0.6662, 0.8325, 0.6032], ["Ga", 0.5, 0.9995, 0.6022], ["Ga", 0.668, 0.3321, 0.6018], ["Ga", 0.8323, 0.6667, 0.6039], ["Ga", 0.8349, 0.1662, 0.6041], ["N", 0.1668, 0.6666, 0.589], ["N", 0.3332, 0.9982, 0.5887], ["N", 0.1693, 0.1656, 0.5898], ["N", 0.3344, 0.4958, 0.59], ["N", 0.5008, 0.8334, 0.5889], ["N", 0.5009, 0.3315, 0.5893], ["N", 0.6674, 0.6667, 0.589], ["N", 0.8345, 0.9999, 0.5897], ["N", 0.6683, 0.1659, 0.5893], ["N", 0.8345, 0.5003, 0.59], ["N", 0.9995, 0.8323, 0.5896], ["N", 1.0, 0.3328, 0.5893], ["Ga", 0.1664, 0.6668, 0.5473], ["Ga", 0.333, 0.9995, 0.5471], ["Ga", 0.167, 0.1666, 0.5476], ["Ga", 0.3334, 0.4989, 0.5477], ["Ga", 0.5004, 0.8335, 0.5471], ["Ga", 0.4998, 0.3331, 0.5472], ["Ga", 0.6671, 0.667, 0.5473], ["Ga", 0.8335, 0.0001, 0.5477], ["Ga", 0.6673, 0.1664, 0.5472], ["Ga", 0.834, 0.5007, 0.5476], ["Ga", 0.9999, 0.8332, 0.5476], ["Ga", 0.9998, 0.3333, 0.5475], ["N", 0.0, 0.5, 0.5334], ["N", 0.1667, 0.8333, 0.5334], ["N", 0.0, 0.0, 0.5334], ["N", 0.1667, 0.3333, 0.5334], ["N", 0.3333, 0.6667, 0.5334], ["N", 0.3333, 0.1667, 0.5334], ["N", 0.5, 0.5, 0.5334], ["N", 0.6667, 0.8333, 0.5334], ["N", 0.5, 0.0, 0.5334], ["N", 0.6667, 0.3333, 0.5334], ["N", 0.8333, 0.6667, 0.5334], ["N", 0.8333, 0.1667, 0.5334], ["Ga", 0.0, 0.5, 0.4913], ["Ga", 0.1667, 0.8333, 0.4913], ["Ga", 0.0, 0.0, 0.4913], ["Ga", 0.1667, 0.3333, 0.4913], ["Ga", 0.3333, 0.6667, 0.4913], ["Ga", 0.3333, 0.1667, 0.4913], ["Ga", 0.5, 0.5, 0.4913], ["Ga", 0.6667, 0.8333, 0.4913], ["Ga", 0.5, 0.0, 0.4913], ["Ga", 0.6667, 0.3333, 0.4913], ["Ga", 0.8333, 0.6667, 0.4913], ["Ga", 0.8333, 0.1667, 0.4913], ["N", 0.1667, 0.6667, 0.4776], ["N", 0.3333, 1.0, 0.4776], ["N", 0.1667, 0.1667, 0.4776], ["N", 0.3333, 0.5, 0.4776], ["N", 0.5, 0.8333, 0.4776], ["N", 0.5, 0.3333, 0.4776], ["N", 0.6667, 0.6667, 0.4776], ["N", 0.8333, 1.0, 0.4776], ["N", 0.6667, 0.1667, 0.4776], ["N", 0.8333, 0.5, 0.4776], ["N", 0.0, 0.8333, 0.4776], ["N", 1.0, 0.3333, 0.4776], ["Ga", 0.1667, 0.6667, 0.4355], ["Ga", 0.3333, 1.0, 0.4355], ["Ga", 0.1667, 0.1667, 0.4355], ["Ga", 0.3333, 0.5, 0.4355], ["Ga", 0.5, 0.8333, 0.4355], ["Ga", 0.5, 0.3333, 0.4355], ["Ga", 0.6667, 0.6667, 0.4355], ["Ga", 0.8333, 1.0, 0.4355], ["Ga", 0.6667, 0.1667, 0.4355], ["Ga", 0.8333, 0.5, 0.4355], ["Ga", 0.0, 0.8333, 0.4355], ["Ga", 1.0, 0.3333, 0.4355], ["N", 0.0, 0.5, 0.4218], ["N", 0.1667, 0.8333, 0.4218], ["N", 0.0, 0.0, 0.4218], ["N", 0.1667, 0.3333, 0.4218], ["N", 0.3333, 0.6667, 0.4218], ["N", 0.3333, 0.1667, 0.4218], ["N", 0.5, 0.5, 0.4218], ["N", 0.6667, 0.8333, 0.4218], ["N", 0.5, 0.0, 0.4218], ["N", 0.6667, 0.3333, 0.4218], ["N", 0.8333, 0.6667, 0.4218], ["N", 0.8333, 0.1667, 0.4218], ["Ga", 0.0, 0.5, 0.3797], ["Ga", 0.1667, 0.8333, 0.3797], ["Ga", 0.0, 0.0, 0.3797], ["Ga", 0.1667, 0.3333, 0.3797], ["Ga", 0.3333, 0.6667, 0.3797], ["Ga", 0.3333, 0.1667, 0.3797], ["Ga", 0.5, 0.5, 0.3797], ["Ga", 0.6667, 0.8333, 0.3797], ["Ga", 0.5, 0.0, 0.3797], ["Ga", 0.6667, 0.3333, 0.3797], ["Ga", 0.8333, 0.6667, 0.3797], ["Ga", 0.8333, 0.1667, 0.3797], ["N", 0.1667, 0.6667, 0.366], ["N", 0.3333, 1.0, 0.366], ["N", 0.1667, 0.1667, 0.366], ["N", 0.3333, 0.5, 0.366], ["N", 0.5, 0.8333, 0.366], ["N", 0.5, 0.3333, 0.366], ["N", 0.6667, 0.6667, 0.366], ["N", 0.8333, 1.0, 0.366], ["N", 0.6667, 0.1667, 0.366], ["N", 0.8333, 0.5, 0.366], ["N", 0.0, 0.8333, 0.366], ["N", 1.0, 0.3333, 0.366], ["H", 0.3333, 1.0, 0.344], ["H", 0.1667, 0.1667, 0.344], ["H", 0.3333, 0.5, 0.344], ["H", 0.5, 0.8333, 0.344], ["H", 0.6667, 0.6667, 0.344], ["H", 0.6667, 0.1667, 0.344], ["H", 0.8333, 0.5, 0.344], ["H", 0.0, 0.8333, 0.344], ["H", 1.0, 0.3333, 0.344], ["Ga", 0.998, 0.4976, 0.0005], ["Ga", 0.1653, 0.8347, 0.0023], ["Ga", 0.0021, 0.0018, 0.0014], ["Ga", 0.1634, 0.3316, 0.0008], ["Ga", 0.3322, 0.6695, 0.0005], ["Ga", 0.3334, 0.1696, 0.9983], ["Ga", 0.4994, 0.5075, 0.9971], ["Ga", 0.6688, 0.8357, 0.9996], ["Ga", 0.497, 0.9995, 0.9992], ["Ga", 0.6648, 0.3331, 0.9993], ["Ga", 0.8353, 0.669, 0.0], ["Ga", 0.8327, 0.1664, 0.9993], ["N", 0.1641, 0.6657, 0.0139], ["N", 0.3339, 0.0045, 0.0138], ["N", 0.1691, 0.1682, 0.0142], ["N", 0.3329, 0.5026, 0.013], ["N", 0.5009, 0.834, 0.0131], ["N", 0.4982, 0.3387, 0.0116], ["N", 0.6656, 0.6672, 0.013], ["N", 0.8338, 0.0007, 0.0136], ["N", 0.6648, 0.166, 0.0135], ["N", 0.8331, 0.4998, 0.0135], ["N", 0.9992, 0.8338, 0.0151], ["N", 0.9977, 0.3331, 0.0142], ["Ga", 0.1661, 0.6661, 0.056], ["Ga", 0.3343, 0.0017, 0.0556], ["Ga", 0.1676, 0.1668, 0.0558], ["Ga", 0.3338, 0.5003, 0.0553], ["Ga", 0.5005, 0.8339, 0.0554], ["Ga", 0.4995, 0.3343, 0.0547], ["Ga", 0.6661, 0.6663, 0.0552], ["Ga", 0.8333, 0.0003, 0.0556], ["Ga", 0.6666, 0.1666, 0.0552], ["Ga", 0.8333, 0.4999, 0.0555], ["Ga", 0.9995, 0.8332, 0.0563], ["Ga", 0.9994, 0.333, 0.0559], ["N", 0.0, 0.5, 0.0696], ["N", 0.1667, 0.8333, 0.0696], ["N", 0.0, 0.0, 0.0696], ["N", 0.1667, 0.3333, 0.0696], ["N", 0.3333, 0.6667, 0.0696], ["N", 0.3333, 0.1667, 0.0696], ["N", 0.5, 0.5, 0.0696], ["N", 0.6667, 0.8333, 0.0696], ["N", 0.5, 0.0, 0.0696], ["N", 0.6667, 0.3333, 0.0696], ["N", 0.8333, 0.6667, 0.0696], ["N", 0.8333, 0.1667, 0.0696], ["Ga", 0.0, 0.5, 0.1116], ["Ga", 0.1667, 0.8333, 0.1116], ["Ga", 0.0, 0.0, 0.1116], ["Ga", 0.1667, 0.3333, 0.1116], ["Ga", 0.3333, 0.6667, 0.1116], ["Ga", 0.3333, 0.1667, 0.1116], ["Ga", 0.5, 0.5, 0.1116], ["Ga", 0.6667, 0.8333, 0.1116], ["Ga", 0.5, 0.0, 0.1116], ["Ga", 0.6667, 0.3333, 0.1116], ["Ga", 0.8333, 0.6667, 0.1116], ["Ga", 0.8333, 0.1667, 0.1116], ["N", 0.1667, 0.6667, 0.1254], ["N", 0.3333, 1.0, 0.1254], ["N", 0.1667, 0.1667, 0.1254], ["N", 0.3333, 0.5, 0.1254], ["N", 0.5, 0.8333, 0.1254], ["N", 0.5, 0.3333, 0.1254], ["N", 0.6667, 0.6667, 0.1254], ["N", 0.8333, 1.0, 0.1254], ["N", 0.6667, 0.1667, 0.1254], ["N", 0.8333, 0.5, 0.1254], ["N", 0.0, 0.8333, 0.1254], ["N", 1.0, 0.3333, 0.1254], ["Ga", 0.1667, 0.6667, 0.1674], ["Ga", 0.3333, 1.0, 0.1674], ["Ga", 0.1667, 0.1667, 0.1674], ["Ga", 0.3333, 0.5, 0.1674], ["Ga", 0.5, 0.8333, 0.1674], ["Ga", 0.5, 0.3333, 0.1674], ["Ga", 0.6667, 0.6667, 0.1674], ["Ga", 0.8333, 1.0, 0.1674], ["Ga", 0.6667, 0.1667, 0.1674], ["Ga", 0.8333, 0.5, 0.1674], ["Ga", 0.0, 0.8333, 0.1674], ["Ga", 1.0, 0.3333, 0.1674], ["N", 0.0, 0.5, 0.1812], ["N", 0.1667, 0.8333, 0.1812], ["N", 0.0, 0.0, 0.1812], ["N", 0.1667, 0.3333, 0.1812], ["N", 0.3333, 0.6667, 0.1812], ["N", 0.3333, 0.1667, 0.1812], ["N", 0.5, 0.5, 0.1812], ["N", 0.6667, 0.8333, 0.1812], ["N", 0.5, 0.0, 0.1812], ["N", 0.6667, 0.3333, 0.1812], ["N", 0.8333, 0.6667, 0.1812], ["N", 0.8333, 0.1667, 0.1812], ["Ga", 0.0, 0.5, 0.2233], ["Ga", 0.1667, 0.8333, 0.2233], ["Ga", 0.0, 0.0, 0.2233], ["Ga", 0.1667, 0.3333, 0.2233], ["Ga", 0.3333, 0.6667, 0.2233], ["Ga", 0.3333, 0.1667, 0.2233], ["Ga", 0.5, 0.5, 0.2233], ["Ga", 0.6667, 0.8333, 0.2233], ["Ga", 0.5, 0.0, 0.2233], ["Ga", 0.6667, 0.3333, 0.2233], ["Ga", 0.8333, 0.6667, 0.2233], ["Ga", 0.8333, 0.1667, 0.2233], ["N", 0.1667, 0.6667, 0.237], ["N", 0.3333, 1.0, 0.237], ["N", 0.1667, 0.1667, 0.237], ["N", 0.3333, 0.5, 0.237], ["N", 0.5, 0.8333, 0.237], ["N", 0.5, 0.3333, 0.237], ["N", 0.6667, 0.6667, 0.237], ["N", 0.8333, 1.0, 0.237], ["N", 0.6667, 0.1667, 0.237], ["N", 0.8333, 0.5, 0.237], ["N", 0.0, 0.8333, 0.237], ["N", 1.0, 0.3333, 0.237], ["H", 0.3333, 1.0, 0.2589], ["H", 0.1667, 0.1667, 0.2589], ["H", 0.3333, 0.5, 0.2589], ["H", 0.5, 0.8333, 0.2589], ["H", 0.6667, 0.6667, 0.2589], ["H", 0.6667, 0.1667, 0.2589], ["H", 0.8333, 0.5, 0.2589], ["H", 0.0, 0.8333, 0.2589], ["H", 1.0, 0.3333, 0.2589], ["Mg", 0.6773, 0.365, 0.7638], ["O", 0.1745, 0.4803, 0.7385], ["Ti", 0.0661, 0.4993, 0.7623], ["O", 0.681, 0.0509, 0.7379], ["Ti", 0.6535, 0.6627, 0.7302], ["O", 0.3556, 0.7042, 0.8383], ["O", 0.3348, 0.0208, 0.6956], ["O", 0.0632, 0.6693, 0.7442], ["O", 0.2367, 0.4068, 0.8561], ["O", 0.0361, 0.9016, 0.9138], ["O", 0.4977, 0.0025, 0.9601], ["O", 0.341, 0.325, 0.7408], ["Mg", 0.8196, 0.5029, 0.9445], ["O", 0.2228, 0.8656, 0.8587], ["O", 0.0405, 0.8475, 0.6958], ["Mg", 0.0233, 0.1906, 0.7861], ["Ti", 0.3636, 0.6931, 0.7124], ["Mg", 0.9916, 0.2955, 0.9393], ["O", 0.8318, 0.6678, 0.6441], ["Mg", 0.435, 0.1854, 0.918], ["O", 0.008, 0.5046, 0.6437], ["O", 0.9362, 0.7147, 0.8727], ["O", 0.5352, 0.5769, 0.8716], ["O", 0.3686, 0.8495, 0.736], ["O", 0.4889, 0.6701, 0.7388], ["Mg", 0.6639, 0.1591, 0.9467], ["O", 0.4907, 0.8237, 0.6884], ["Mg", 0.2151, 0.3534, 0.7146], ["O", 0.6615, 0.6471, 0.6901], ["O", 0.2915, 0.9798, 0.9133], ["O", 0.6608, 0.8277, 0.6429], ["O", 0.7605, 0.3062, 0.85], ["Mg", 0.8425, 0.2892, 0.8104], ["Mg", 0.0008, 0.6689, 0.6629], ["O", 0.4803, 0.5322, 0.9561], ["O", 0.7935, 0.8287, 0.7399], ["Mg", 0.5048, 0.7465, 0.868], ["O", 0.9849, 0.3028, 0.6906], ["O", 0.8305, 0.1672, 0.9601], ["O", 0.7181, 0.5237, 0.8448], ["Mg", 0.8699, 0.2181, 0.7269], ["O", 0.5362, 0.5083, 0.6429], ["O", 0.1862, 0.9402, 0.7498], ["O", 0.168, 0.8361, 0.6432], ["Mg", 0.8661, 0.8318, 0.9402], ["O", 0.7008, 0.5342, 0.7424], ["O", 0.35, 0.1477, 0.6429], ["Mg", 0.38, 0.8671, 0.9324], ["O", 0.9532, 0.1201, 0.7479], ["O", 0.1556, 0.6959, 0.9106], ["O", 0.1354, 0.314, 0.6431], ["Mg", 0.1078, 0.4557, 0.8772], ["O", 0.3181, 0.9063, 0.8006], ["Mg", 0.7601, 0.9661, 0.7632], ["O", 0.1787, 0.8505, 0.9628], ["O", 0.1907, 0.4631, 0.916], ["Mg", 0.849, 0.3415, 0.6647], ["O", 0.3335, 0.6615, 0.6412], ["Ti", 0.761, 0.3144, 0.8886], ["Ti", 0.1655, 0.8006, 0.7767], ["Mg", 0.2193, 0.4958, 0.8193], ["O", 0.8296, 0.1019, 0.8036], ["O", 0.8734, 0.3873, 0.7461], ["Ti", 0.187, 0.8503, 0.7157], ["O", 0.5075, 0.3096, 0.791], ["Ti", 0.6459, 0.996, 0.8171], ["Ti", 0.5692, 0.6986, 0.9331], ["O", 0.8445, 0.6697, 0.9612], ["Mg", 0.4219, 0.6946, 0.7786], ["O", 0.8496, 0.0025, 0.6864], ["O", 0.5269, 0.3245, 0.6875], ["O", 0.048, 0.7403, 0.8061], ["O", 0.6718, 0.3311, 0.9601], ["Mg", 0.4962, 0.655, 0.6619], ["O", 0.152, 0.3281, 0.9622], ["Mg", 0.8272, 0.8362, 0.6622], ["Ti", 0.2261, 0.7511, 0.8311], ["Ti", 0.168, 0.5829, 0.938], ["O", 0.6351, 0.9261, 0.8509], ["O", 0.8312, 0.1648, 0.644], ["O", 0.7608, 0.4771, 0.9025], ["Ti", 0.622, 0.3374, 0.8266], ["O", 0.0055, 0.0037, 0.6434], ["Ti", 0.5084, 0.1731, 0.6628], ["Mg", 0.6703, 0.9933, 0.6653], ["O", 0.4671, 0.3062, 0.8478], ["Mg", 0.8767, 0.5506, 0.7258], ["O", 0.2158, 0.6508, 0.7859], ["O", 0.0172, 0.9898, 0.9622], ["Mg", 0.309, 0.3697, 0.9383], ["O", 0.2043, 0.7102, 0.6927], ["O", 0.3727, 0.5085, 0.7939], ["O", 0.5094, 0.1603, 0.7451], ["Mg", 0.1712, 0.0087, 0.6647], ["O", 0.6029, 0.1466, 0.8109], ["O", 0.3186, 0.6868, 0.9602], ["Ti", 0.1213, 0.8248, 0.8914], ["O", 0.0382, 0.3768, 0.7939], ["O", 0.829, 0.5045, 0.6854], ["Mg", 0.4379, 0.0967, 0.7864], ["Mg", 0.3348, 0.8277, 0.6594], ["O", 0.6621, 0.3231, 0.643], ["O", 0.923, 0.3302, 0.9006], ["Mg", 0.1709, 0.4961, 0.6615], ["Ti", 0.0018, 0.166, 0.6683], ["O", 0.0807, 0.5641, 0.8437], ["Ti", 0.7485, 0.6112, 0.8802], ["O", 0.6816, 0.8259, 0.9592], ["O", 0.1331, 0.1562, 0.6937], ["O", 0.6099, 0.1827, 0.9071], ["Ti", 0.6609, 0.4937, 0.6691], ["O", 0.4776, 0.7646, 0.9112], ["O", 0.5, 0.0058, 0.6425], ["O", 0.3173, 0.1686, 0.9567], ["O", 0.9986, 0.4904, 0.9581], ["O", 0.5908, 0.8657, 0.7889], ["Mg", 0.9126, 0.5865, 0.8304], ["Mg", 0.969, 0.9931, 0.7196], ["Ti", 0.1697, 0.9865, 0.9442], ["Ti", 0.5259, 0.0278, 0.7231], ["O", 0.7848, 0.429, 0.801], ["O", 0.6217, 0.1309, 0.6891], ["O", 0.7173, 0.7138, 0.9109], ["Ti", 0.3589, 0.3478, 0.7804], ["Mg", 0.3881, 0.2047, 0.719], ["O", 0.3718, 0.316, 0.9036], ["Ti", 0.3917, 0.3976, 0.8683], ["O", 0.3234, 0.5334, 0.6905], ["O", 0.2044, 0.2156, 0.7947]]}, "definitions": "The barrier for holes is the channel's valence edge less the insulator's, and that for electrons is the insulator's conduction edge less the channel's. By our own rule, the glass's valence edge passes over one filled level for every 20 anions, which in oxides usually puts it 0.2 to 0.7 eV under the highest, and with nitrogen can put it further. Its conduction edge passes over up to as many empty levels that are spread over fewer than ten atoms.", "run_times": ["r²SCAN and HSE06 on the channel's crystal (4 atoms): 11 s on 16 vCPUs (Intel Xeon).", "melt, quench and vibrations of the glass with PET-MAD, 6 runs (120 atoms): 4,976 to 8,808 s each on 4 vCPUs (AMD EPYC).", "r²SCAN relaxation of the glass in the DFT code, 6 runs (120 atoms): 245 to 860 s each on 16 vCPUs (AMD EPYC, Intel Xeon).", "levels of the glass in the DFT code, once with HSE06 and twice with dielectric-dependent PBE0, 6 runs (120 atoms): 356 to 1,437 s each on 16 vCPUs (AMD EPYC, Intel Xeon).", "melt and quench of the insulator on the channel with PET-MAD, 10 runs (297 atoms): 1,451 to 3,775 s each on 16 vCPUs (AMD EPYC).", "r²SCAN relaxation of the stack in the DFT code, 10 runs (387 atoms): 356 to 854 s each on 16 vCPUs (Intel Xeon)."]}